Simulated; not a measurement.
{"film": "amorphous In–Ga–Zn oxide (In:Ga:Zn = 1:4:1)", "defect": "an oxygen vacancy", "method": "Plane-wave PAW DFT in VASP 6.6.1, with the potentials In_d, Ga_d_GW, Zn, O and H, at 450 eV, in a periodic amorphous cell of about 72 metal atoms, made self-consistent at the one k-point (¼, ¼, ¼). Each run begins with a rough one in PBEsol, which in a charged cell gives a BRMIX warning, as it starts from neutral atoms. Every run is a single point at a structure that r²SCAN relaxed in our DFT code, in a cell that a learned potential had quenched. A defect's structure is a minimum from a search about one site. It needn't be the lowest there, nor its charge the stable one. The cell has one defect for about 100 O, and a uniform background cancels any charge. Its O are matched to the perfect film's by the least movement, which also names any vacant site, and a distance from the defect is from the nearest of that site and its H. r²SCAN and LAK are meta-GGAs, and HSE06 is a screened hybrid. A shift is a core electron's binding energy, as XPS sees it, less its element's mean in the perfect cell. An initial-state shift has no hole, and is that of the depth of r²SCAN's 1s level, for the metals too. A shift with the hole comes from the cost in total energy of taking an electron from one atom's O 1s, In 3d, Ga 2p or Zn 2p shell and out of the cell, while the valence electrons relax, without spin, and the atoms and the other core electrons are held. That cost less the 1s level's depth is set against its mean over eight O, or two atoms of that metal, drawn at random from the perfect cell, and the difference is added to the initial-state shift. A defect's cell is aligned with the perfect one on the levels of the half of the atoms that lie furthest from the defect. The atoms described are any hydroxyl's O, the nearest metal to any H on metal and, where electrons are trapped, the nearby metal or pair of metals whose spheres gain most s electrons in r²SCAN. Beside an H, those must also match the metals that hold the electrons in our DFT code. If that leaves no O or no metal, the most changed one is added, which is that within 4 Å whose 1s level the defect moves most, up or down. In, Ga and Zn count as bonded to O within 2.65, 2.35 and 2.5 Å, and to H within 2.45, 2.2 and 2.25, and H to O within 1.3.", "film's_making": "The film is modelled by 8 cubic, periodic and stoichiometric cells of 174 atoms, with no surface and no hydrogen of their own. A learned potential cooled each from a melt, at 10 K/ps from 1,900 to 700 K, at no pressure. r²SCAN relaxed the cells to zero pressure, though a cube keeps a shear stress of about 1 GPa, and aged them: it put a vacancy (neutral, and +2) or a proton at each O, or a hydride beside each metal atom, relaxed, undid that and relaxed again, and kept any form that was over 0.04 eV lower with no O–O or metal–metal bond. A wider search can still find lower ones. A sputtered or ALD film isn't made so, and its structure may differ.", "known_errors": "An initial-state shift can have the wrong sign beside a defect: in our first 450 or so defects, r²SCAN's hole added 0.4 to 1.0 eV at a hydroxyl, and took 0.3 to 1.0 eV from a metal with trapped electrons, 0.2 ± 0.1 from a hydride's metal and 0.1 ± 0.2 from an O beside a vacancy. Beside a charged defect that was alone, with no free carriers, the shifts would be roughly 0.2 eV higher for each positive charge and lower for each negative one, which can be 100% of them, and that isn't added. The few drawn atoms leave the zero of the shifts with a hole unsure by about 0.04 eV, or 8% of a shift of 0.5 eV. In five defects' cells, a cutoff of 600 eV or four k-points moved r²SCAN's shifts by at most 0.01 eV, or 2% of their mean size. Between gases, such shifts were within about 5% of those of PySCF with all electrons, though each metal had only two or three gases. No larger cell was tried, and no second code has repeated a film.", "lab_check": "Against hydroxyls' measured O 1s shifts in eight crystalline hydroxides and oxyhydroxides, r²SCAN's were 14% (0.16 eV) off on average, mostly too small, which passes our bar of 25%. LAK's and HSE06's were 12% off. In amorphous InGaZnO₄, ZnGa₂O₄ and ZnAl₂O₄, seven separations of O 1s from a metal's line, less the same in that metal's own oxide, were 92% (0.23 eV) off in r²SCAN, which misses that bar, though the sources themselves scatter by 0.1 to 0.3 eV. The shifts of metal–metal bonds in GaSe and InSe had the right sign and were 33% too small, but are too few for a test. No shift at a vacancy or a hydride was checked.", "series": "XPS shifts: oxygen vacancies in amorphous In–Ga–Zn oxide (In:Ga:Zn = 1:4:1)", "cell": {"name": "cell 1, site 78", "atoms_with_no_defect": "In12 Ga48 Zn12 O102", "side_Å": 12.91, "film's_density_g/cm³": 5.53}, "charge": "+2", "metals_about_the_vacant_site_in_the_perfect_film": "InGa2", "atoms_within_4_Å_of_the_defect_or_described_below,_by_their_numbers_in_this_cell,_xyz_in_Å": "the vacant site: 0.00 0.00 0.00; Ga 39: 1.96 -1.65 0.55; O 72: 0.47 -2.16 1.56; In 11: -2.49 -0.98 -0.47; O 130: -1.71 1.77 1.21; O 101: 1.53 -2.10 -1.21; O 83: 0.05 2.92 -0.86; Ga 17: -0.28 2.91 0.94; O 138: -2.43 -1.13 1.55; O 99: 3.06 -0.19 0.70; O 142: -2.75 0.74 -1.54; O 165: -1.62 -2.56 -1.39; Ga 21: -1.09 -1.89 2.54; O 143: 2.58 1.26 -1.81; Zn 65: 1.45 -1.04 -2.91; O 85: 1.30 2.65 1.84; O 89: -0.35 -0.56 -3.55; Ga 28: 1.76 2.89 -1.39; Ga 30: 3.86 0.27 -0.97", "about_this_form": ["The film doesn't go back once this defect is undone, so its changes include a lasting rearrangement."], "atoms": [{"line": "O 1s of atom 143", "is": "the most changed O within 4 Å", "neighbours_(and_how_many_O_each_metal_has)": "Ga at 1.83 Å (4 O), Ga at 1.87 Å (4 O), Ga at 2.02 Å (6 O)", "from_the_defect_Å": 3.39, "in_the_perfect_film": "Ga at 1.82 Å (4 O), Ga at 1.87 Å (4 O), Ga at 1.99 Å (5 O)", "moved_from_there_Å": 0.15, "initial-state_shift_in_r²SCAN_eV": 0.07, "of_which_the_change_from_the_perfect_film_eV": 0.37, "shift_with_the_hole_eV": {"r²SCAN": 0.17, "LAK": 0.16, "HSE06": 0.16}}, {"line": "Ga 2p of atom 30", "is": "the most changed metal within 4 Å", "neighbours": "O at 1.83, 1.86, 1.88 and 1.91 Å; nearest metal Ga at 2.99 Å", "from_the_defect_Å": 3.99, "in_the_perfect_film": "O at 1.82, 1.86, 1.86 and 1.93 Å; nearest metal Ga at 3.00 Å", "moved_from_there_Å": 0.12, "initial-state_shift_in_r²SCAN_eV": 0.37, "of_which_the_change_from_the_perfect_film_eV": 0.22, "shift_with_the_hole_eV": {"r²SCAN": 0.37, "LAK": 0.39, "HSE06": 0.39}}], "other_atoms_within_4_Å": {"columns": "the atom (and its neighbours), its distance from the defect in Å, its initial-state shift in r²SCAN, and the change in that from the perfect film, in eV", "rows": ["Ga 39 (4 O) 2.62 0.91 0.21", "O 72 (Ga3, was Ga3Zn) 2.71 0.60 0.03", "In 11 (4 O, was 5 O) 2.72 0.35 0.16", "O 130 (InGaZn) 2.74 0.15 0.32", "O 101 (Ga2Zn) 2.86 0.77 0.03", "O 83 (InGa2) 3.04 -0.01 -0.26", "Ga 17 (4 O) 3.07 -0.04 -0.04", "O 138 (InGa2) 3.09 0.53 0.30", "O 99 (Ga3) 3.14 1.05 0.11", "O 142 (In2Ga) 3.24 0.21 0.09", "O 165 (In2Ga) 3.33 0.27 0.19", "Ga 21 (4 O) 3.35 0.28 -0.02", "Zn 65 (4 O) 3.42 0.35 -0.12", "O 85 (Ga2Zn, was InGaZn2) 3.48 0.18 0.09", "O 89 (InGaZn) 3.62 -0.38 -0.06", "Ga 28 (4 O) 3.66 -0.03 -0.05"]}, "initial-state_shifts_in_r²SCAN_of_the_cell's_101_O": {"mean_change_from_the_perfect_film_of_the_11_within_4_Å_eV": 0.11, "greatest_eV": {"here": 1.05, "at_the_same_sites_in_the_perfect_film": 1.32}, "number_over_+0.8_eV": {"here": 1, "at_the_same_sites_in_the_perfect_film": 2}}, "rough_addition_to_the_shifts_beside_the_defect_if_it_were_alone,_with_no_background_or_free_carriers,_as_a_point_charge_in_the_film's_calculated_static_permittivity_eV": 0.44, "mean_seconds_for_one_hole_on_16_vCPUs,_with_the_last_two_starting_from_r²SCAN's_orbitals": {"the start in PBEsol": 350, "r²SCAN": 572, "LAK": 537, "HSE06": 3387}, "run_times": ["r²SCAN ground state, with core levels and field gradients, in VASP, 2 runs (173 to 174 atoms): 453 to 524 s each on 16 vCPUs (AMD EPYC).", "single points with a core hole in r²SCAN, then LAK, then HSE06, in VASP, 2 runs (173 atoms): 4,217 to 5,477 s each on 16 vCPUs (AMD EPYC).", "LAK ground state, with core levels and field gradients, in VASP (173 atoms): 472 s on 16 vCPUs (AMD EPYC).", "HSE06 ground state, with core levels and field gradients, in VASP (173 atoms): 2,310 s on 16 vCPUs (Intel Xeon)."]}